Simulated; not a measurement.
{"formula": "Y2RhAuC", "space_group": "P4/mmm", "property": "orbital make-up of the electronic states", "method": {"name": "r²SCAN, with Löwdin's projections of the states", "program": "our DFT code", "known_error": "In our tests on 61 crystals, our DFT code and VASP agreed within 0.05 eV on a centre and 1 point on a share nine times in ten, but another choice of orbitals often changes a share by 10 to 60% of itself, and typically moves a centre by 0.1 eV, or by 0.3 for an early metal's d and 0.7 for a metal's p."}, "notes": ["Our DFT code projects the states on free atoms' orbitals, made orthogonal by Löwdin's method, and our own script averages over energy, so counts and shares are approximate.", "A shell's centre is the mean energy of the middle 80% of its filled states, over all its element's atoms, and its marks are the means around their 10% and 90% points. Its count includes its share of the bonds, so a formally empty shell has one too.", "Energies are from the Fermi level, and states are counted down to −12 eV, or −17 for Y 4d and C 2p. A shell may have gaps between its marks, so its centre is a mean and needn't be a level. Weight in a distant band can pull a mark far out, and the centre too.", "Densities of states are of both spins, and are converged to about 5%, except beside narrow peaks and in dips. Those at the Fermi level are averaged over about 0.1 eV, so beside a steep edge they take in its tail.", "The rest of the states lies in shells that aren't named, such as most elements' outer s, or in no orbital, as between the atoms. Most metals' empty p shells aren't projected on, so their neighbours' counts and shares take in part of that weight.", "The d shell of Y is wide enough to take in part of the neighbours' states, so its weight in the filled states and at the Fermi level can be too high.", "These states are calculated without spin–orbit coupling, which would split Au 5d."], "values": {"filled_shells": {"Y 4d": {"electrons_per_atom": 2.0, "centre_eV": -2.81, "lower_mark_eV": -6.6, "upper_mark_eV": -0.5}, "Rh 4d": {"electrons_per_atom": 8.0, "centre_eV": -3.13, "lower_mark_eV": -5.5, "upper_mark_eV": -1.5}, "Au 5d": {"electrons_per_atom": 9.6, "centre_eV": -4.82, "lower_mark_eV": -5.1, "upper_mark_eV": -4.1}, "C 2p": {"electrons_per_atom": 3.3, "centre_eV": -3.68, "lower_mark_eV": -6.0, "upper_mark_eV": -1.2}}, "states_at_the_fermi_level_per_eV_per_atom": 0.27, "mean_states_per_eV_per_atom_in_ranges_from_the_fermi_level": {"−1.5 to 0 eV": 0.43, "−0.3 to 0 eV": 0.33, "0 to 0.3 eV": 0.35, "0 to 1.5 eV": 0.66}, "shares_at_the_fermi_level_percent": {"Y 4d": 48, "Rh 4d": 17, "C 2p": 7, "Au 5d": 3, "the rest": 26}, "states_at_the_fermi_level_per_eV_per_atom_of_its_element": {"Y 4d": 0.32, "Rh 4d": 0.23, "Au 5d": 0.037, "C 2p": 0.093}}, "structure": {"cell": {"a": 4.988, "c": 3.847}, "sites": [["Y", "2e", 0, 0.5, 0.5], ["Rh", "1a", 0, 0, 0], ["Au", "1c", 0.5, 0.5, 0], ["C", "1b", 0, 0, 0.5]], "relaxed_in": "r²SCAN", "starting_structure": "a calculated one from the Alexandria database"}, "ground_state": {"method": "r²SCAN", "program": "our DFT code", "energy_above_hull_meV_per_atom": 14, "magnetic_order": "none"}, "notes_on_the_results": {"notes": ["Within 1.5 eV of the Fermi level the density of states, per eV and atom and averaged over about 0.1 eV, is highest (0.95) at +1.15 eV. Within 1.5 eV of the Fermi level it is lowest (0.26) at +0.05 eV."]}, "run_times": {"this_property": ["Our DFT code, r²SCAN single point with density of states (5 atoms, 441 k-points, 2,873-point k-mesh for the density of states): 25 s on 4 vCPUs (AMD EPYC)."]}}